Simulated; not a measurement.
{"formula": "Ti2VO4", "space_group": "Fdd2", "property": "magnetic ground state among collinear orders", "method": {"name": "r²SCAN+U (U = 1.4 eV on Ti and 1 eV on V)", "program": "dft", "known_error": "On oxides and halides with a U in our tests, it told rightly whether a magnet has a net moment or is an antiferromagnet in 158 of 184, missed measured ordered moments by 0.3 μB on average, and gave an order to 10 of 11 that really have none. Its competing phases and elements may have used one too. Put on one zero, their energies agreed within 0.13 meV per atom in nine of ten, but about one magnetic run in fifty ended in another state."}, "notes": ["The moments are spins alone, and a site's is that within a sphere whose radius is about 0.4 of its atom's shortest bond.", "A label such as O1 counts that element's sites, in the structure's order.", "In our tests on oxides, the gap in r²SCAN with a U missed measured ones by 0.5 eV on average, and was about as often too wide as too narrow."], "caution": "Some of these results are doubtful; see the notes after them.", "structure": {"cell": {"a": 9.823, "b": 9.999, "c": 6.056}, "sites": [["Ti", "16b", 0.027, 0.2547, 0], ["V", "8a", 0, 0, 0.2346], ["O", "16b", 0.1025, 0.3315, 0.2665], ["O", "16b", 0.1226, 0.3312, 0.7272]], "relaxed_in": "r²SCAN+U (U = 1.4 eV on Ti and 1 eV on V)", "starting_structure": "a calculated one from the Alexandria database"}, "values": {"magnetic_order": "ferrimagnetic", "kind_of_order_is_decided_in_this_method": true, "net_moment_μB_per_formula_unit": 1.0, "magnetisation_T": 0.16, "site_moments_μB": {"Ti": -0.59, "V": 2.0, "O1": 0.03}, "list_of_orders": [{"order": "spins opposed in half of the Ti–V pairs at 2.77 Å, all at 2.89 Å, half of the Ti–Ti pairs at 3.76 Å, half of the V–V pairs at 3.85 Å and half of the Ti–Ti pairs at 4.26 Å", "energy_meV_per_magnetic_atom": -55}, {"order": "spins opposed in 1/4 of the Ti–V pairs at 2.77 Å, 3/4 at 2.89 Å, half of the Ti–Ti pairs at 3.76 Å, all of the V–V pairs at 3.85 Å and half of the Ti–Ti pairs at 4.26 Å", "energy_meV_per_magnetic_atom": -45}, {"order": "spins opposed in none of the Ti–V pairs at 2.77 Å, all at 2.89 Å, all of the Ti–Ti pairs at 3.76 Å, all of the V–V pairs at 3.85 Å and all of the Ti–Ti pairs at 4.26 Å", "energy_meV_per_magnetic_atom": -45}, {"order": "spins opposed in all of the Ti–V pairs at 2.77 Å, none at 2.89 Å, all of the Ti–Ti pairs at 3.76 Å, all of the V–V pairs at 3.85 Å and all of the Ti–Ti pairs at 4.26 Å", "energy_meV_per_magnetic_atom": -9.0}, {"order": "parallel spins (0.8 μB on Ti)", "energy_meV_per_magnetic_atom": 0}]}, "ground_state": {"method": "r²SCAN+U", "program": "dft", "energy_above_hull_meV_per_atom": 49}, "notes_on_the_results": {"notes": ["By their coarse meshes of k-points, the list's energies can be several meV off.", "The lowest calculated mixture of competing phases rests on the fitted energy of V, with which that metal's compounds are usually off by 0.1 eV for each of its atoms, and seldom by over 0.3. Alloys and other metal-rich compounds of V are left out in r²SCAN+U, and one of them might lower the mixture.", "Spins are opposed in all of the Ti–V pairs at 2.72 Å and in all at 2.93 Å. The pairs that O bridges at over 140° are Ti–O–Ti at 4.18 Å (141°), all parallel.", "This is the lowest state found from 21 collinear starts. The list's distances and energies, per Ti or V atom, are from rougher runs with fewer k-points, on the structure relaxed from parallel spins. With the two compared states relaxed and with the full k-points, the best other state whose large spins aren't parallel lies 3.3 meV per Ti or V atom higher. The list leaves out further states, from −41 up.", "The electrons with a U may settle in several states, and this is the lowest that a search found in this cell."]}}